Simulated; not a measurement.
{"formula": "Zn3WN4", "space_group": "Pmn2_1", "property": "a calculation that gave no result", "of": {"calculation": "a search for hops corrected by DFT", "settings": {"ion": "N", "by": "vacancy", "directions": 3}}, "method": {"name": "a search for hops corrected by DFT, for the crystal as relaxed in r²SCAN", "program": "UPET 0.3.1, and the DFT code"}, "notes": ["The remaining notes are on the crystal's structure and ground state.", "The gap in r²SCAN is typically 20 to 30% too narrow, by our tests."], "structure": {"cell": {"a": 6.514, "b": 5.634, "c": 5.309}, "sites": [["Zn", "2a", 0, 0.1676, 0], ["Zn", "4b", 0.2487, 0.3324, 0.4993], ["W", "2a", 0, 0.83, 0.5], ["N", "2a", 0, 0.1433, 0.6163], ["N", "2a", 0, 0.8292, 0.1498], ["N", "4b", 0.2366, 0.6735, 0.6159]], "relaxed_in": "r²SCAN", "starting_structure": "a calculated one from the Materials Project"}, "ground_state": {"method": "r²SCAN", "program": "dft", "energy_above_hull_meV_per_atom": 0, "magnetic_order": "none"}, "notes_on_the_results": {"notes": ["No barrier is given for N by vacancies in all three directions, since DFT didn't settle the saddle in 10 steps from the learned potential's structure. The search ran in the learned potential PET-MAD, in a supercell of 64 atoms that repeats every 10.1 Å, with the crystal's lattice held. The vacancy is made by removing N³⁻, against a uniform background charge. A real vacancy may take a lower charge than that. As the potential relaxes it in this supercell, without DFT, the vacancy is lowest at N2. It is 0.07 eV higher at N1 and 0.11 eV higher at N3. In r²SCAN, N1 is the lowest, and N2 is 0.20 eV higher and N3 is 0.28 eV higher. Energies are counted from the vacancy's lowest form, and the potential's values, in the same supercell, are in brackets. Those values and all of the potential's other figures below come from structures that the potential relaxed and DFT didn't. The potential's figures are counted from its own lowest form, which it puts 0.07 eV below the one that is lowest in r²SCAN. The vacancy's hops calculated in r²SCAN are one from N1 to N2, of 3.04 Å in the bc plane, with its saddle at 0.74 eV (1.83); one from N1 to N2, of 3.27 Å, at 0.81 eV (2.96); one from N2 to N3, of 3.04 Å, at 0.89 eV (1.91); one from N2 to N3, of 3.32 Å, at 2.49 eV (3.92); one from N1 to N3, of 3.36 Å along ⟨120⟩, at 2.65 eV (4.00). DFT's steps broke off before they had settled the saddle at 0.81 eV, so that energy is only the last step's, and is no result. The potential's own energies, on structures that it relaxed and DFT didn't, give 3.92 eV in this supercell. Taken as they stand, DFT's give a path in all three directions at 2.49 eV. That figure comes from a run that broke down, so it is no result. In the supercell the potential has 2.96 eV for the saddle that limits its own easiest path, and on the same structures, with no atom moved, a second potential, PET-OMat, has 2.49 eV."]}, "run_times": {"this_calculation": ["The learned potential PET-MAD, relaxations and nudged elastic bands for a vacancy's hops, then single points of the smaller cell in PET-OMat (63 atoms, at least 13 paths, minima and saddles relaxed again with 255 atoms): 21 min on 16 vCPUs (Intel Xeon).", "The learned potential PET-MAD, finite-difference Hessian to precondition DFT's steps, 8 runs (63 atoms): 47 to 61 s each on 4 vCPUs, summing to 6.9 min.", "r²SCAN single point, 61 runs (63 atoms, 1 k-point, charged cell): 9 to 32 s each on 4 vCPUs, summing to 21 min.", "Together these used 7.6 vCPU-hours."]}}